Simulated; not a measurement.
{"series": "surface segregation, as the face changes (dopant: Ca; its sublattice: cation sites; crystal: GaN; cover: none)", "what_changes": "the face", "about": "These values are gathered from the members' own records, and the series may have further members that aren't given here. A pair of members is compared in the methods that have both. The methods disagree on it if two put it in opposite orders, each by more than any stated margin, and it's otherwise too close to tell if one is within that margin. Signs are counted likewise. A percentage is null where the mean size is within the margin. Agreement between methods doesn't show that they're right.", "quantities": [{"quantity": "the segregation energy from a deep layer to the lowest site in the outermost layer of the atoms that it replaces, with any cover left in place, in eV", "methods_and_checks": ["Plane-wave PAW DFT on slabs in the DFT code, with no zero-point terms. The structures were relaxed with r²SCAN+rVV10, and any other method is a single point on those. This sort of step missed our check against measurements. Against 6 measured segregation enthalpies on Si(001) and Ge(001), r²SCAN+rVV10 was off by 0.29 eV on average (53% of their mean size), and too low in 4. On the same structures the error was 0.30 eV (53%) in HSE06-D3(BJ), 0.26 eV (47%) in rev-vdW-DF2, 0.28 eV (51%) in RPBE. Of 9 differences over 0.3 eV between those cases, r²SCAN+rVV10 had the right sign in 8, and was off by 0.39 eV (72%) on average. The references are all one laboratory's, from growth that may not have reached equilibrium, and no compound was checked. RPBE has no dispersion term, so can put a state that dispersion binds, as it does a large adsorbed molecule, far too high. The methods' agreement is therefore also counted without it. "], "members": [{"member": "(000-1)-2×2 with metal adatoms", "note": "Its own record lists a doubt.", "r²SCAN+rVV10": -4.56, "HSE06-D3(BJ)": -4.83, "rev-vdW-DF2": -4.07, "RPBE": -4.13}, {"member": "(0001)-2×2 with metal adatoms", "note": "Its own record lists a doubt. Its deep reference's carrier lies at the surface, so the value depends on that depth.", "r²SCAN+rVV10": -0.26, "HSE06-D3(BJ)": -0.08, "rev-vdW-DF2": -0.27, "RPBE": -0.4}, {"member": "(10-10)", "note": "Its own record lists a doubt.", "r²SCAN+rVV10": -2.91, "HSE06-D3(BJ)": -3.15, "rev-vdW-DF2": -2.48, "RPBE": -2.54}, {"member": "(11-20)", "note": "Its own record lists a doubt.", "r²SCAN+rVV10": -2.63, "HSE06-D3(BJ)": -2.69, "rev-vdW-DF2": -2.31, "RPBE": -2.35}], "agreement": {"margin": 0.03, "all methods but RPBE": {"on_each_member's_sign": {"agree": 4, "disagree": 0}, "on_each_pair's_order": {"agree": 6, "disagree": 0}}, "all methods": {"on_each_member's_sign": {"agree": 4, "disagree": 0}, "on_each_pair's_order": {"agree": 6, "disagree": 0}}, "HSE06-D3(BJ) against r²SCAN+rVV10": {"on_each_member's_sign": {"agree": 4, "disagree": 0}, "on_each_pair's_order": {"agree": 6, "disagree": 0}, "mean_difference": -0.0975, "mean_absolute_difference_as_percent_of_the_mean_size": 7.2, "mean_absolute_difference_in_changes_between_members_as_percent_of_their_mean_size": 11.6}, "rev-vdW-DF2 against r²SCAN+rVV10": {"on_each_member's_sign": {"agree": 4, "disagree": 0}, "on_each_pair's_order": {"agree": 6, "disagree": 0}, "mean_difference": 0.307, "mean_absolute_difference_as_percent_of_the_mean_size": 12.1, "mean_absolute_difference_in_changes_between_members_as_percent_of_their_mean_size": 12.2}, "RPBE against r²SCAN+rVV10": {"on_each_member's_sign": {"agree": 4, "disagree": 0}, "on_each_pair's_order": {"agree": 6, "disagree": 0}, "mean_difference": 0.235, "mean_absolute_difference_as_percent_of_the_mean_size": 11.8, "mean_absolute_difference_in_changes_between_members_as_percent_of_their_mean_size": 13.7}}}, {"quantity": "the segregation energy from a deep layer to the lowest site in the second outermost layer of the atoms that it replaces, with any cover left in place, in eV", "methods_and_checks": ["Plane-wave PAW DFT on slabs in the DFT code, with no zero-point terms. The structures were relaxed with r²SCAN+rVV10, and any other method is a single point on those. This sort of step missed our check against measurements. Against 6 measured segregation enthalpies on Si(001) and Ge(001), r²SCAN+rVV10 was off by 0.29 eV on average (53% of their mean size), and too low in 4. On the same structures the error was 0.30 eV (53%) in HSE06-D3(BJ), 0.26 eV (47%) in rev-vdW-DF2, 0.28 eV (51%) in RPBE. Of 9 differences over 0.3 eV between those cases, r²SCAN+rVV10 had the right sign in 8, and was off by 0.39 eV (72%) on average. The references are all one laboratory's, from growth that may not have reached equilibrium, and no compound was checked. RPBE has no dispersion term, so can put a state that dispersion binds, as it does a large adsorbed molecule, far too high. The methods' agreement is therefore also counted without it. "], "members": [{"member": "(000-1)-2×2 with metal adatoms", "note": "Its own record lists a doubt.", "r²SCAN+rVV10": -2.87, "HSE06-D3(BJ)": -3.26, "rev-vdW-DF2": -2.42, "RPBE": -2.47}, {"member": "(0001)-2×2 with metal adatoms", "note": "Its own record lists a doubt. Its deep reference's carrier lies at the surface, so the value depends on that depth.", "r²SCAN+rVV10": -2.04, "HSE06-D3(BJ)": -1.88, "rev-vdW-DF2": -1.85, "RPBE": -1.89}, {"member": "(10-10)", "note": "Its own record lists a doubt.", "r²SCAN+rVV10": -0.42, "HSE06-D3(BJ)": -0.5, "rev-vdW-DF2": -0.35, "RPBE": -0.4}, {"member": "(11-20)", "note": "Its own record lists a doubt.", "r²SCAN+rVV10": -0.55, "HSE06-D3(BJ)": -0.65, "rev-vdW-DF2": -0.4, "RPBE": -0.42}], "agreement": {"margin": 0.03, "all methods but RPBE": {"on_each_member's_sign": {"agree": 4, "disagree": 0}, "on_each_pair's_order": {"agree": 6, "disagree": 0}}, "all methods": {"on_each_member's_sign": {"agree": 4, "disagree": 0}, "on_each_pair's_order": {"agree": 5, "disagree": 0, "too_close_to_tell": 1}}, "HSE06-D3(BJ) against r²SCAN+rVV10": {"on_each_member's_sign": {"agree": 4, "disagree": 0}, "on_each_pair's_order": {"agree": 6, "disagree": 0}, "mean_difference": -0.102, "mean_absolute_difference_as_percent_of_the_mean_size": 12.4, "mean_absolute_difference_in_changes_between_members_as_percent_of_their_mean_size": 18.9}, "rev-vdW-DF2 against r²SCAN+rVV10": {"on_each_member's_sign": {"agree": 4, "disagree": 0}, "on_each_pair's_order": {"agree": 6, "disagree": 0}, "mean_difference": 0.215, "mean_absolute_difference_as_percent_of_the_mean_size": 14.6, "mean_absolute_difference_in_changes_between_members_as_percent_of_their_mean_size": 13.3}, "RPBE against r²SCAN+rVV10": {"on_each_member's_sign": {"agree": 4, "disagree": 0}, "on_each_pair's_order": {"agree": 5, "disagree": 0, "too_close_to_tell": 1}, "mean_difference": 0.175, "mean_absolute_difference_as_percent_of_the_mean_size": 11.9, "mean_absolute_difference_in_changes_between_members_as_percent_of_their_mean_size": 13.1}}}]}